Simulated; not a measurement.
{"formula": "Tl3LaNd2Te6", "space_group": "C2/m", "property": "relaxed structure and formation energy", "method": {"name": "r²SCAN+rVV10", "program": "our DFT code"}, "notes": ["A learned potential took the relaxation's first steps, and DFT finished it. No distortion of lower symmetry was looked for, except any that an order of spins or orbitals brings, so the crystal may be unstable against one.", "The values with spin–orbit coupling rest on a further run, with no atom moved. All the others leave it out. In our tests on six compounds, our DFT code and VASP differed by 0.01 eV per atom on average in the coupling's effect on the formation energy.", "The hull is built from a list of measured and predicted phases of these elements, in the same method. Most of those were relaxed by a learned potential and then loosely by DFT, which in a few left the potential's cell as it was.", "A label such as Tl1 counts that element's sites, in the structure's order.", "Our list of phases has no other structure of this formula, so none was compared.", "Nd is calculated as trivalent, with its 4f electrons held in the core, so their moment and levels are left out. Its PAW file is pslibrary's, regenerated with an added f projector that was set by agreement with VASP.", "Holding 4f in the core leaves false steps in formation energy from one lanthanide to the next. The energy above the hull mostly cancels these steps. A frozen 4f shell overstates the lanthanides' contraction. In our r²SCAN tests against measured cells, insulators' volumes were typically 2% too large with Pr or Nd and 1 to 2% too small with Dy to Tm, against 0.5% too large with Y, La or Lu.", "Without spin–orbit coupling, a narrow gap in r²SCAN+rVV10 of a compound of Sb, Te, Hg or Tl can be too wide as well as too narrow.", "With spin–orbit coupling a gap in r²SCAN+rVV10 is usually too narrow, so it needn't be nearer the real one than the gap without.", "Its values with spin–orbit coupling are our DFT code's without it, plus the changes that VASP finds in r²SCAN, since our DFT code can't add it with our PAW files that hold 4f electrons in the core."], "values": {"formation_energy_eV_per_atom": -1.276, "energy_above_hull_meV_per_atom": 0, "band_gap_eV": 0.88, "gap_is_direct": false, "least_direct_gap_eV": 1.57, "density_g_per_cm3": 6.88, "volume_Å3_per_atom": 36.35, "magnetic_order_without_4f_moments": "none", "formation_energy_with_spin_orbit_eV_per_atom": -1.239, "band_gap_with_spin_orbit_eV": 0.78, "least_direct_gap_with_spin_orbit_eV": 1.41, "dimensions_of_bonding": 3, "is_polar": false, "nearest_neighbours_Å": {"Nd–Te": 3.18, "La–Te": 3.22, "Tl–Te": 3.43}, "neighbours": {"Tl1": "6 Te (2 at 3.43 and 4 at 3.46 Å) [TlTe₆ octahedron, angles 82 to 98°]", "Tl2": "6 Te (2 at 3.43 and 4 at 3.46 Å) [TlTe₆ octahedron, angles 82 to 98°]", "La": "6 Te at 3.22 Å [LaTe₆ octahedron]", "Nd": "6 Te at 3.18 Å [NdTe₆ octahedron]", "Te1": "2 Nd at 3.18 Å, 1 La at 3.22 Å and 3 Tl (1 at 3.43 and 2 at 3.46 Å)", "Te2": "2 Nd at 3.18 Å, 1 La at 3.22 Å and 3 Tl (1 at 3.43 and 2 at 3.46 Å)"}, "lowest_mixture_of_other_formulas": [{"formula": "TlNdTe2", "space_group": "R-3m", "share_of_atoms": 0.667, "formation_energy_eV_per_atom": -1.254, "structure_is_from": "the Materials Project"}, {"formula": "TlLaTe2", "space_group": "R-3m", "share_of_atoms": 0.333, "formation_energy_eV_per_atom": -1.321, "structure_is_by_analogy": true}], "energy_above_that_mixture_meV_per_atom": 0}, "structure": {"cell": {"a": 7.904, "b": 13.689, "c": 8.482, "beta": 108.09}, "sites": [["Tl", "2a", 0, 0, 0], ["Tl", "4g", 0, 0.3343, 0], ["La", "2d", 0, 0.5, 0.5], ["Nd", "4h", 0, 0.1668, 0.5], ["Te", "4i", 0.2369, 0, 0.7233], ["Te", "8j", 0.2436, 0.3313, 0.7246]], "relaxed_in": "r²SCAN+rVV10", "before_relaxation": {"source": "a calculated one from the Alexandria database", "space_group": "C2/m", "cell": {"a": 7.972, "b": 13.805, "c": 8.584, "beta": 108.03}, "sites": [["Tl", "2a", 0, 0, 0], ["Tl", "4g", 0, 0.334, 0], ["La", "2d", 0, 0.5, 0.5], ["Nd", "4h", 0, 0.1667, 0.5], ["Te", "4i", 0.2366, 0, 0.7206], ["Te", "8j", 0.2422, 0.3315, 0.7213]]}}, "notes_on_the_results": {"notes": ["Through its 6 Te, each Tl shares edges with 6 Tl, 2 La and 4 Nd, and corners with 2 La and 4 Nd. Through its 6 Te, La shares edges with 6 Tl and 6 Nd, and corners with 6 Tl. Through its 6 Te, Nd shares edges with 6 Tl, 3 La and 3 Nd, and corners with 6 Tl.", "The formation energy is relative to hcp Tl, double hcp La, double hcp Nd and trigonal Te.", "No moments survive from a start with parallel spins.", "The band gap is indirect, from the zone-boundary point k = (0, 0, 0.5) to the zone-boundary point k = (0.5, 0.5, −0.5). The least direct gap lies at the zone-boundary point k = (0, 0, 0.5). Here k is in the reciprocal axes of the conventional cell.", "In VASP's r²SCAN, the gap with spin–orbit coupling is 0.82 eV, against 0.92 eV without it. Its band edges weren't searched for again with spin–orbit coupling, so its gap with that may be too wide."], "on_the_method": {"known_error": "On compounds with a large volume per atom in our tests, it missed measured formation enthalpies by 0.06 eV per atom and volumes by 1.7% on average. Its competing phases and elements may have used any of our builds. Put on one zero, their energies agreed within 0.13 meV per atom in nine of ten, but about one magnetic run in fifty ended in another state."}}, "run_times": {"relaxation_and_ground_state": ["The learned potential PET-OMat, first guess at the structure, which DFT may not use (12 atoms): 12 s on 4 vCPUs (Intel Xeon).", "Our DFT code, r²SCAN+rVV10 single point (12 atoms, 3×3×3 k-mesh, spin-polarised): 37 s on 4 vCPUs (Intel Xeon).", "Our DFT code, r²SCAN+rVV10 relaxation, 2 runs (12 atoms): 12 s (100 k-points, 2 steps) and 18 s (3×3×3 k-mesh, 6 steps) on 16 vCPUs (Intel Xeon).", "Our DFT code, r²SCAN+rVV10 single point with band energies, 2 runs (12 atoms, 63 k-points): 13 s (bands at 17 k-points) and 18 s (bands at 85 k-points) on 16 vCPUs (Intel Xeon)."]}}